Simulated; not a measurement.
{"formula": "C10H12N2O3S", "space_group": "P-1", "property": "relaxed structure and formation energy", "method": {"name": "r²SCAN+rVV10", "program": "dft", "known_error": "On molecular and organic crystals with hydrogen in our tests, none with a Hubbard U, it put 14 formation energies 0.1 eV per atom below their measured enthalpies, and made volumes 5% too small, on average. Its competing phases and elements may have used any of our builds. Put on one zero, their energies agreed within 0.13 meV per atom in nine of ten, but about one magnetic run in fifty ended in another state."}, "notes": ["The hull is built from a list of measured and predicted phases of these elements, in the same method. Most of those were relaxed by a learned potential and then loosely by DFT, which in a few left the potential's cell as it was.", "The formation energy leaves out zero-point energy, which matters with so much hydrogen, and in our tests those of compounds rich in N–H bonds lay 0.06 to 0.19 eV per atom below their measured enthalpies.", "The cohesive energy is relative to free atoms, and not to free molecules.", "An organic compound can lie far above the hull and still keep, since its bonds change only over high barriers.", "The groups are judged by their atoms' distances, and leave out bonds to metals.", "A label such as C1 counts that element's sites, in the structure's order.", "The formation energy is relative to graphite, H₂ molecules, O₂ molecules, N₂ molecules and orthorhombic S₈.", "Our list of phases has no other structure of this formula, so none was compared.", "In a crystal of molecules, the gap in r²SCAN+rVV10 was typically 35 to 45% narrower than by G₀W₀ in our tests."], "structure": {"cell": {"a": 6.971, "b": 7.388, "c": 10.933, "alpha": 87.84, "beta": 80.17, "gamma": 67.69}, "sites": [["C", "2i", 0.0213, 0.2221, 0.4163], ["C", "2i", 0.081, 0.2612, 0.5247], ["C", "2i", 0.1642, 0.1767, 0.3065], ["C", "2i", 0.2548, 0.4142, 0.8593], ["C", "2i", 0.3325, 0.5806, 0.8357], ["C", "2i", 0.2859, 0.2539, 0.5228], ["C", "2i", 0.3558, 0.3031, 0.6323], ["C", "2i", 0.3685, 0.1675, 0.3034], ["C", "2i", 0.3966, 0.2458, 0.9268], ["C", "2i", 0.4275, 0.2055, 0.4108], ["H", "2i", 0.1373, 0.7722, 0.5796], ["H", "2i", 0.099, 0.4741, 0.9162], ["H", "2i", 0.116, 0.1459, 0.2231], ["H", "2i", 0.2137, 0.6824, 0.3651], ["H", "2i", 0.2485, 0.6837, 0.7711], ["H", "2i", 0.3004, 0.6592, 0.924], ["H", "2i", 0.4096, 0.3031, 0.0142], ["H", "2i", 0.3317, 0.1326, 0.9474], ["H", "2i", 0.5001, 0.5283, 0.8003], ["H", "2i", 0.4148, 0.8016, 0.5894], ["H", "2i", 0.4814, 0.1298, 0.2181], ["H", "2i", 0.4463, 0.8192, 0.1284], ["O", "2i", 0.1181, 0.0473, 0.7751], ["O", "2i", 0.1398, 0.6344, 0.1372], ["O", "2i", 0.4723, 0.6843, 0.3736], ["N", "2i", 0.065, 0.6851, 0.3659], ["N", "2i", 0.2134, 0.345, 0.743], ["S", "2i", 0.0224, 0.2556, 0.7647]], "relaxed_in": "r²SCAN+rVV10", "before_relaxation": {"source": "a measured one from the Crystallography Open Database", "space_group": "P-1", "cell": {"a": 6.944, "b": 7.519, "c": 11.508, "alpha": 86.79, "beta": 80.12, "gamma": 70.17}, "sites": [["C", "2i", 0.0317, 0.221, 0.4289], ["C", "2i", 0.0891, 0.2615, 0.5307], ["C", "2i", 0.1722, 0.1789, 0.3259], ["C", "2i", 0.2785, 0.3895, 0.8514], ["C", "2i", 0.285, 0.5761, 0.8528], ["C", "2i", 0.2911, 0.2595, 0.5306], ["C", "2i", 0.3585, 0.3087, 0.6353], ["C", "2i", 0.3733, 0.1746, 0.3247], ["C", "2i", 0.3808, 0.2371, 0.9219], ["C", "2i", 0.43, 0.2157, 0.4251], ["H", "2i", 0.105, 0.772, 0.57], ["H", "2i", 0.1403, 0.4175, 0.899], ["H", "2i", 0.145, 0.141, 0.252], ["H", "2i", 0.175, 0.679, 0.359], ["H", "2i", 0.1989, 0.654, 0.7998], ["H", "2i", 0.2354, 0.627, 0.9312], ["H", "2i", 0.3378, 0.272, 0.0036], ["H", "2i", 0.3456, 0.128, 0.9081], ["H", "2i", 0.4253, 0.5736, 0.8285], ["H", "2i", 0.448, 0.785, 0.575], ["H", "2i", 0.472, 0.15, 0.253], ["H", "2i", 0.4719, 0.7917, 0.0985], ["O", "2i", 0.1077, 0.0541, 0.7716], ["O", "2i", 0.1333, 0.6408, 0.1513], ["O", "2i", 0.4741, 0.6695, 0.3705], ["N", "2i", 0.0552, 0.6887, 0.3654], ["N", "2i", 0.2224, 0.3361, 0.7418], ["S", "2i", 0.0248, 0.253, 0.7593]]}}, "values": {"formation_energy_eV_per_atom": -0.252, "energy_above_hull_meV_per_atom": 211, "cohesive_energy_eV_per_atom": 4.76, "band_gap_eV": 2.98, "gap_is_direct": false, "least_direct_gap_eV": 3.13, "density_g_per_cm3": 1.56, "volume_Å3_per_atom": 9.16, "magnetic_order": "none", "covalent_groups_of_non_metals_per_formula_unit": {"C10H12N2O3S": 1}, "dimensions_of_bonding": 0, "is_polar": false, "nearest_neighbours_Å": {"H–N": 1.03, "C–H": 1.08, "C–O": 1.23, "C–C": 1.38, "C–N": 1.39, "O–S": 1.43}, "neighbours": {"C1, C3, C8 and C10": "1 H at 1.08 Å and 2 C at 1.38 to 1.40 Å (C–C–C 120 to 121°)", "C2": "1 N at 1.39 Å and 2 C at 1.39 and 1.41 Å", "C4": "1 H at 1.09 Å, 1 N at 1.50 Å and 2 C at 1.52 Å", "C5 and C9": "3 H at 1.09 Å and 1 C at 1.52 Å", "C6": "3 C (1 at 1.40, 1 at 1.41 and 1 at 1.47 Å)", "C7": "1 O at 1.23 Å, 1 N at 1.39 Å and 1 C at 1.47 Å", "H1, H2, H3, H5, H6, H7, H8, H9, H10, H11 and H12": "1 C at 1.08 to 1.09 Å", "H4": "1 N at 1.03 Å, facing 1 O at 1.83 Å (N–H···O 176°)", "O1 and O2": "1 S at 1.43 Å", "O3": "1 C at 1.23 Å", "N1": "1 H at 1.03 Å, 1 C at 1.39 Å and 1 S at 1.63 Å (C–N–S 118°)", "N2": "2 C at 1.39 and 1.50 Å (123° apart) and 1 S at 1.68 Å", "S": "2 O at 1.43 Å (118° apart) and 2 N at 1.63 and 1.68 Å"}, "lowest_mixture_of_other_formulas": [{"formula": "C", "share_of_atoms": 0.345}, {"formula": "(NH4)2S", "space_group": "Fm-3m", "share_of_atoms": 0.229, "formation_energy_eV_per_atom": -0.377, "structure_is_from": "OQMD"}, {"formula": "(NH4)2CO3·H2O", "space_group": "Pnma", "share_of_atoms": 0.202, "formation_energy_eV_per_atom": -0.855, "structure_is_from": "OQMD"}, {"formula": "H2O", "space_group": "R-3", "share_of_atoms": 0.179, "formation_energy_eV_per_atom": -1.067, "structure_is_from": "the Materials Project"}, {"formula": "(NH4)2S5", "space_group": "P2_1/c", "share_of_atoms": 0.045, "formation_energy_eV_per_atom": -0.3, "structure_is_from": "the Materials Project"}], "energy_above_that_mixture_meV_per_atom": 211}, "measured": ["The calculation began from the structure of COD 4512005 (Braga et al., Crystal Growth & Design, 2014, doi:10.1021/cg500980j)."], "notes_on_the_results": {"notes": ["DFT reaches this structure both by itself and after a learned potential has taken the relaxation's first steps. No distortion of lower symmetry was looked for, except any that an order of spins or orbitals brings, so the crystal may be unstable against one.", "Its volume ends 8% smaller than in the measured structure from which it began. The calculation leaves out thermal and zero-point expansion.", "The strongest bonds, judged by their lengths, form separate C₁₀H₁₂O₃N₂S groups, and the shortest contact between those is H–O at 1.83 Å. Between atoms other than H it is O–N at 2.85 Å.", "No moments survive from a start with parallel spins.", "The band gap is indirect, from the zone-boundary point k = (0.5, 0, 0) to the zone-boundary point k = (0.5, 0.5, 0). The least direct gap lies at a point near k = (0.51, 0.35, −0.2). Here k is in the reciprocal axes of the conventional cell."]}, "run_times": {"relaxation_and_ground_state": ["The learned potential PET-MAD, first guess at the structure, which DFT may not use (56 atoms): 47 s on 4 vCPUs (AMD EPYC).", "r²SCAN+rVV10 single point, 2 runs (56 atoms, 18 k-points, spin-polarised): 13 to 14 s each on 16 vCPUs (Intel Xeon).", "r²SCAN+rVV10 relaxation, 4 runs (56 atoms): from 18 s (24 k-points, 2 steps) to 37 s (18 k-points, 14 steps) on 16 vCPUs (Intel Xeon), summing to 1.8 min.", "r²SCAN+rVV10 single point with band energies, 3 runs (56 atoms, 24 k-points): from 17 s (bands at 15 k-points) to 41 s (bands at 94 k-points) on 16 vCPUs (Intel Xeon), summing to 83 s.", "Together these used 62 vCPU-minutes."]}}